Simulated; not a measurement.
{"formula": "VNi2Pd6", "space_group": "C2/m", "property": "orbital make-up of the electronic states", "method": {"name": "r²SCAN, with Löwdin's projections of the states", "program": "our DFT code", "known_error": "In our tests on 61 crystals, our DFT code and VASP agreed within 0.05 eV on a centre and 1 point on a share nine times in ten, but another choice of orbitals often changes a share by 10 to 60% of itself, and typically moves a centre by 0.1 eV, or by 0.3 for an early metal's d and 0.7 for a metal's p."}, "notes": ["Our DFT code projects the states on free atoms' orbitals, made orthogonal by Löwdin's method, and our own script averages over energy, so counts and shares are approximate.", "A shell's centre is the mean energy of the middle 80% of its filled states, over all its element's atoms, and its marks are the means around their 10% and 90% points. Its count includes its share of the bonds, so a formally empty shell has one too.", "Energies are from the Fermi level, and states are counted down to −12 eV, or −17 for V 3d. A shell may have gaps between its marks, so its centre is a mean and needn't be a level. Weight in a distant band can pull a mark far out, and the centre too.", "Densities of states are of both spins, and are converged to about 5%, except beside narrow peaks and in dips. Those at the Fermi level are averaged over about 0.1 eV, so beside a steep edge they take in its tail.", "The rest of the states lies in shells that aren't named, such as most elements' outer s, or in no orbital, as between the atoms. Most metals' empty p shells aren't projected on, so their neighbours' counts and shares take in part of that weight.", "The remaining notes are on the crystal's structure and ground state.", "r²SCAN can give a metal moments that are too large, or that the real one lacks, and can choose the wrong order."], "values": {"filled_shells": {"V 3d": {"electrons_per_atom": 3.7, "centre_eV": -2.32, "lower_mark_eV": -4.9, "upper_mark_eV": -0.4}, "Ni 3d": {"electrons_per_atom": 8.8, "centre_eV": -1.8, "lower_mark_eV": -3.8, "upper_mark_eV": -0.5}, "Pd 4d": {"electrons_per_atom": 9.3, "centre_eV": -3.12, "lower_mark_eV": -5.1, "upper_mark_eV": -0.9}}, "states_at_the_fermi_level_per_eV_per_atom": 0.93, "mean_states_per_eV_per_atom_in_ranges_from_the_fermi_level": {"−1.5 to 0 eV": 1.51, "−0.3 to 0 eV": 1.08, "0 to 0.3 eV": 0.99, "0 to 1.5 eV": 0.73}, "shares_at_the_fermi_level_percent": {"Pd 4d": 43, "Ni 3d": 33, "V 3d": 15, "the rest": 9}, "states_at_the_fermi_level_per_eV_per_atom_of_its_element": {"V 3d": 1.24, "Ni 3d": 1.39, "Pd 4d": 0.6}}, "structure": {"cell": {"a": 8.427, "b": 3.872, "c": 7.988, "beta": 107.15}, "sites": [["V", "2a", 0, 0, 0], ["Ni", "4i", 0.3364, 0, 0.7805], ["Pd", "4i", 0.0013, 0, 0.6795], ["Pd", "4i", 0.3318, 0, 0.4439], ["Pd", "4i", 0.3356, 0, 0.1041]], "relaxed_in": "r²SCAN", "starting_structure": "a calculated one from the Alexandria database"}, "ground_state": {"method": "r²SCAN", "program": "our DFT code", "energy_above_hull_meV_per_atom": 55, "magnetic_order": "ferrimagnetic"}, "notes_on_the_results": {"notes": ["Within 1.5 eV of the Fermi level the density of states, per eV and atom and averaged over about 0.1 eV, is highest (1.94) at the lower end of that range. Within 1.5 eV of the Fermi level it is lowest (0.45) at +1.15 eV."]}, "run_times": {"this_property": ["Our DFT code, r²SCAN single point with density of states (9 atoms, 500 k-points, 3,249-point k-mesh for the density of states, spin-polarised): 3.8 min on 16 vCPUs (Intel Xeon)."]}}